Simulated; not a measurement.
{"formula": "LiBa3SbO6", "space_group": "R-3c", "property": "lattice thermal conductivity", "of": {"temperature_K": 300}, "method": {"name": "the phonons' Boltzmann equation with three-phonon, four-phonon and isotope scattering, and wave-like tunnelling between branches, on forces from r²SCAN", "program": "The DFT code, phono3py 4.13 and FourPhonon 1.3, with our own scripts for the force constants", "known_error": "In our tests near 300 K, some in PBEsol, crystals that were too anharmonic for this method or had imaginary modes came out at 0.3 to 4 times the measured value."}, "notes": ["The crystal is taken as perfectly ordered, and any mixing of its elements on one kind of site, as in a solid solution, would usually lower the conductivity, and greatly if their masses differ widely.", "Wavevectors q are in the reciprocal axes of the conventional cell.", "The values leave out spin–orbit coupling.", "The remaining notes are on the crystal's structure and ground state.", "The gap in r²SCAN is typically 20 to 30% too narrow, by our tests."], "caution": "Some of these results are doubtful; see the notes after them.", "values": {"conductivity_W_per_m_K": null}, "structure": {"cell": {"a": 10.302, "c": 11.564}, "sites": [["Li", "6a", 0, 0, 0.25], ["Ba", "18e", 0.3504, 0, 0.25], ["Sb", "6b", 0, 0, 0], ["O", "36f", 0.0174, 0.165, 0.3964]], "relaxed_in": "r²SCAN", "starting_structure": "a calculated one from the Open Quantum Materials Database"}, "ground_state": {"method": "r²SCAN", "program": "dft", "energy_above_hull_meV_per_atom": 0, "magnetic_order": "none"}, "notes_on_the_results": {"notes": ["The conductivity isn't settled, since at 300 K the calculated widths of its phonons are on average 17.5% of their frequencies, counting none as over 100%, and we trust this perturbation theory only up to 8%. Without four-phonon scattering, whose calculated rates are unsure once they are so high, the mean width would be 4.5%. The fitted force constants give no imaginary phonon.", "The solution itself came to 1.04 W/(m K), as a mean over directions. That and the figures below may be far off, and count as no values. In our tests, crystals that were too anharmonic mostly came out at 0.4 to 0.9 times their measured conductivities, but CuI at 4 times. The force constants were fitted to the forces in 64 randomly displaced supercells, with Born charges found by perturbation theory with r²SCAN.", "By direction, the solution came to 0.82 W/(m K) in the plane of a and b, and 1.47 along c.", "The heat capacity is 2.18 MJ/(m³ K). In displacements as large as classical thermal motion's, the cubic forces are 17% of the harmonic ones. The strongest bonds set that figure, which says little of a loosely held atom. Over all the modes, most of which carry little heat, the phonons' widths are on average 17.5% of their frequencies, and would be 4.5% without four-phonon scattering. Four-phonon collisions make 47% of the scattering of those that carry the heat.", "Half of the heat is carried by phonons below 66 cm⁻¹, and nine tenths below 505, in a spectrum that reaches 641. Half is carried by free paths of over 1.4 nm, in modes that hold 2.1% of the heat capacity. Half is carried by phonons that are faster than 2.5 km/s, and half by those that live longer than 0.68 ps. These medians follow whichever modes still carry the heat, so more scattering can raise them.", "By frequency, in steps of 100 cm⁻¹ from zero, the shares of the heat are 57, 7, 12, 8, 5 and 10%, with 1% above 600. By branch, counted from the lowest at each wavevector, the first 6 carry 11, 28, 13, 1, 1 and 0%, and the other 60 together 46%.", "These are the 8 modes with the largest shares of the heat on this mesh of 375 wavevectors, each with its number of equivalent wavevectors, its frequency, speed and lifetime, and their joint share: branch 2 at q = (1/5, 0, 0), ×6, 20 cm⁻¹, 2.8 km/s, 13 ps, 5.9%; branch 3 at q = (1/5, 0, 0), ×6, 39 cm⁻¹, 5.1 km/s, 2.7 ps, 4.4%; branch 2 at q = (1/5, 0, 1/5), ×6, 28 cm⁻¹, 3.1 km/s, 9.2 ps, 4.3%; branch 2 at q = (0, 1/5, 1/5), ×6, 27 cm⁻¹, 3.1 km/s, 5.7 ps, 2.7%; branch 1 at q = (1/5, 0, 1/5), ×6, 25 cm⁻¹, 2.7 km/s, 5.8 ps, 2.2%; branch 2 at q = (1/5, 1/5, 0), ×6, 36 cm⁻¹, 2.7 km/s, 5.7 ps, 1.7%; branch 3 at q = (0, 1/5, 1/5), ×6, 44 cm⁻¹, 4.6 km/s, 1.6 ps, 1.6%; branch 2 at q = (1/5, 0, 2/5), ×6, 37 cm⁻¹, 3.1 km/s, 4.1 ps, 1.6%. The modes nearest Γ also stand for the longer waves that the mesh misses, so their shares, and those of the lowest frequencies, depend on the mesh. The four-phonon rates are sampled at random, so the lifetime and share of a mode that is scattered mostly that way can be far off.", "It would be 81% higher without four-phonon scattering, the same with one isotope of each element, and the same by relaxation times. Tunnelling between modes gives 44% of it, or 0.45 W/(m K), which is left out of the shares of the heat above. Our own correction for the longest sound waves, which phono3py's mesh samples poorly, gives 7% of the conductivity. In grains of 100 nm, whose walls scatter every phonon, it is 0.99 W/(m K), or 95% as much. That includes 0.45 W/(m K) of tunnelling, which was calculated again with the walls' scattering added to the modes' widths. Of the heat in those grains, tunnelling aside, half is carried below 75 cm⁻¹ and nine tenths below 509, and the lowest three branches carry 49%. With tunnelling, the conductivity within such a grain is 0.78 W/(m K) along a, 0.78 along b and 1.42 along c. Tunnelling isn't calculated again for the mean values without four-phonon scattering and with one isotope of each element, but is held at 0.45 W/(m K).", "By the fitted force constants, the lowest optical mode at Γ is 74 cm⁻¹, with 53% of its kinetic energy on Ba, 29% on O and 18% on Li; and the lowest mode of the waves that double the cell, at q = (0, 1/2, 1), is 42 cm⁻¹, with 68% of its kinetic energy on Ba and 30% on O. A mode can be low because its atoms are heavy, so these shares needn't show which atom is held most loosely.", "At 300 K its phonons are strongly damped. Heat then also shifts their frequencies, which is left out, and can change the value by a third or more.", "A separate calculation of its harmonic spectrum, by frozen waves, found no imaginary mode at its own wavevectors."]}, "run_times": {"this_property": ["Drawing of randomly displaced supercells: 2 s on 4 vCPUs (AMD EPYC).", "r²SCAN single point, 68 runs: from 6 s (66 atoms, 4 k-points) to 48 s (110 atoms, 2×2×2 k-mesh) on 16 vCPUs (Intel Xeon), summing to 20 min.", "r²SCAN DFPT permittivity and Born charges with their ground state (22 atoms, 32 k-points, further k-points of its own for the field's response): 23 s on 16 vCPUs (Intel Xeon).", "phono3py and FourPhonon, phonon Boltzmann transport with three-phonon scattering and randomly sampled four-phonon processes, after a fit of force constants to given forces (22 atoms, 375 three-phonon q-points): 5.8 min on 16 vCPUs (AMD EPYC).", "Together these used 7.1 vCPU-hours."]}}